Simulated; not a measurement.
{"formula": "Y2RuSn2", "space_group": "C2/m", "property": "band gap", "method": {"name": "HSE06, without phonons or spin–orbit coupling", "program": "dft", "known_error": "In our tests HSE06 closed several narrow gaps, of up to 0.3 eV, and an optical one of 0.75 eV. A zero can also be false where the real crystal has a lower symmetry."}, "caution": "The crystal's structure or ground state is in some doubt; see the notes after the results.", "values": {"band_gap_eV": 0.0, "band_gap_with_spin_orbit_eV": null}, "structure": {"cell": {"a": 11.004, "b": 4.435, "c": 10.976, "beta": 115.44}, "sites": [["Y", "4i", -0.0008, 0, 0.3308], ["Y", "4i", 0.1861, 0, 0.1267], ["Ru", "4i", 0.2806, 0, 0.6695], ["Sn", "4i", 0.3426, 0, 0.4477], ["Sn", "4i", 0.4716, 0, 0.1174]], "relaxed_in": "r²SCAN", "starting_structure": "a guess, made by putting other elements into another crystal's structure, and relaxing or resizing it with learned potentials"}, "ground_state": {"method": "r²SCAN", "program": "dft", "energy_above_hull_meV_per_atom": 15, "band_gap_eV": 0.0, "band_gap_with_spin_orbit_eV": 0.0, "magnetic_order": "none"}, "notes_on_the_results": {"notes": ["HSE06 with spin–orbit coupling wasn't run, since so plain a metal would have no gap with it either.", "The remaining notes are on the crystal's structure and ground state.", "The crystal's relaxation moved far from the starting structure.", "Learned potentials relaxed some other structures of this formula and put them higher, and DFT didn't calculate them, so one may still be lower."]}, "run_times": {"this_property": ["HSE06 single point with band energies (10 atoms, 100 k-points, bands at 10 k-points): 30 s on 16 vCPUs (AMD EPYC)."]}}